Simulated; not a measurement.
{"formula": "Hf2ZnAl5", "space_group": "Pbam", "property": "Bader charges", "method": {"name": "r²SCAN, with Bader's analysis of the density", "program": "our DFT code", "known_error": "In our tests on over 100 crystals, our DFT code's and VASP's mean charges of an element differed by 0.01 e in the median, and by about 0.3 e at most, in perchlorates, where our DFT code's match a calculation with all the electrons."}, "notes": ["Sites are numbered by element in the order of the structure's list, and are given only where an element's atoms differ by 0.05 e or more.", "A Bader charge is not an oxidation state: in a salt it's usually smaller, and in an alloy it also counts how the atoms share the space.", "Our own script averages the atoms' charges, and gives any maximum of the density on a bond between two like atoms of a non-metal or metalloid to those atoms.", "Electrons between the atoms, as in an electride, count as an atom's unless the density has a maximum there.", "The values leave out spin–orbit coupling."], "structure": {"cell": {"a": 5.713, "b": 11.412, "c": 4.055}, "sites": [["Hf", "4g", 0.2452, 0.373, 0], ["Zn", "2b", 0, 0, 0.5], ["Al", "2d", 0, 0.5, 0.5], ["Al", "4g", 0.2447, 0.1228, 0], ["Al", "4h", 0.0022, 0.7519, 0.5]], "relaxed_in": "r²SCAN", "starting_structure": "a calculated one from the Alexandria database"}, "values": {"mean_charges_e": {"Hf": 0.78, "Zn": -0.75, "Al": -0.16}, "charges_of_unlike_sites_e": {"Al1": -0.15, "Al2": -0.13, "Al3": -0.2}, "mean_basin_volumes_Å3": {"Hf": 16.6, "Zn": 17.5, "Al": 16.3}}, "ground_state": {"method": "r²SCAN", "program": "our DFT code", "energy_above_hull_meV_per_atom": 9, "magnetic_order": "none"}, "run_times": {"this_property": ["Our DFT code, r²SCAN single point with Bader charges (16 atoms, 324 k-points): 18 s on 16 vCPUs (AMD EPYC)."]}}